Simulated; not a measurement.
{"film": "amorphous In–Ga oxide (In:Ga = 2:1)", "defect": "an oxygen vacancy", "method": "Plane-wave PAW DFT in VASP 6.6.1, with the potentials In_d, Ga_d_GW, Zn, O and H, at 450 eV, in a periodic amorphous cell of about 72 metal atoms, made self-consistent at the one k-point (¼, ¼, ¼). Each run begins with a rough one in PBEsol, which in a charged cell gives a BRMIX warning, as it starts from neutral atoms. Every run is a single point at a structure that r²SCAN relaxed in our DFT code, in a cell that a learned potential had quenched. A defect's structure is a minimum from a search about one site. It needn't be the lowest there, nor its charge the stable one. The cell has one defect for about 100 O, and a uniform background cancels any charge. Its O are matched to the perfect film's by the least movement, which also names any vacant site, and a distance from the defect is from the nearest of that site and its H. The O K edge is the absorption of X-rays by one O's 1s electron, in the dipole approximation, as the mean of three polarisations. The cell is made self-consistent, without spin, with a whole 1s electron or half of one taken from that O and from the cell, in the meta-GGA r²SCAN or LAK. With that density held, the empty levels are found at four special k-points. A line's energy is its level, plus the cost in total energy of the whole hole in the same functional, plus one constant for each method, which puts crystalline ZnO's highest peak at 537.6 eV, the median of seven published spectra, which span 1.1 eV. Lines are Gaussians, 1 eV wide at half height, and there are no vibrations or excitations of a second electron. Everything is for 528 to 548 eV. The edge is where the cross-section first reaches 0.25 Mb, the mean energy is weighted by it, and a peak is a maximum that stands out by 3% of the highest. An initial-state shift is the depth of r²SCAN's 1s level with no hole, less the mean in the perfect cell. For that, the levels of the half of the atoms that lie furthest from the defect are aligned with the perfect cell's. The O is the hydroxyl's, or at a vacancy the one within 4 Å whose level the vacancy changes most, up or down. It's compared with the O at the same site of the perfect film. A film's spectrum would be the mean over all its O. The initial-state shifts aren't corrected for the charged defect's periodic images or background. In, Ga and Zn count as bonded to O within 2.65, 2.35 and 2.5 Å, and to H within 2.45, 2.2 and 2.25, and H to O within 1.3.", "film's_making": "The film is modelled by 8 cubic, periodic and stoichiometric cells of 180 atoms, with no surface and no hydrogen of their own. A learned potential cooled each from a melt, at 10 K/ps from 1,900 to 700 K, at no pressure. r²SCAN relaxed the cells to zero pressure, though a cube keeps a shear stress of about 1 GPa, and aged them: it put a vacancy (neutral, and +2) or a proton at each O, or a hydride beside each metal atom, relaxed, undid that and relaxed again, and kept any form that was over 0.04 eV lower with no O–O or metal–metal bond. A wider search can still find lower ones. A sputtered or ALD film isn't made so, and its structure may differ.", "known_errors": "At three sites in r²SCAN with a whole hole, a 3×3×3 mesh in place of the four k-points changed the cross-section by 1% on average, and moved the edge and peaks by at most 0.1 eV, though a faint peak can come or go. No larger cell was tried, and no second code has repeated a spectrum.", "lab_check": "Six measured peaks of crystalline β-Ga₂O₃, In₂O₃ and Mg(OH)₂ were compared with our nearest ones. On the scale that we had fixed beforehand, from the highest peaks of ZnO and MgO, r²SCAN's with a whole hole were 1.0 eV off on average, or 30% of the peaks' spacing, which misses our bar of 15%. That matched different peaks of MgO, so after seeing the spectra we set the scale here on ZnO alone. On it the miss is 0.5 eV (15%) with a whole hole in either functional, which is no fresh test. Half a hole does as well on the oxides, but gives no separate first peak in the hydroxide. The heights weren't checked, and we found no measured spectrum of a film like these or of a defect.", "series": "O K edges: oxygen vacancies in amorphous In–Ga oxide (In:Ga = 2:1)", "cell": {"name": "cell 7, site 137", "atoms_with_no_defect": "In48 Ga24 O108", "side_Å": 13.21, "film's_density_g/cm³": 6.44}, "charge": "+2", "metals_about_the_vacant_site_in_the_perfect_film": "In4", "atoms_within_4_Å_of_the_defect_or_described_below,_by_their_numbers_in_this_cell,_xyz_in_Å": "the vacant site: 0.00 0.00 0.00; In 37: -1.04 -1.33 0.61; O 164: 1.01 -1.85 0.85; In 24: -0.04 1.77 -1.49; O 156: -2.31 0.38 0.37; O 119: 1.49 0.73 1.77; O 128: -0.70 -1.78 -1.59; In 28: 1.49 -1.58 -1.27; O 114: 1.17 0.38 -2.36; In 16: -0.32 1.75 2.10; O 93: -0.64 2.73 0.17; O 178: -1.21 -0.20 2.60; O 74: -2.03 0.92 -2.27; O 152: 3.12 -0.45 -0.74; Ga 60: -1.70 -0.81 -2.91; In 5: 1.91 -1.00 2.89; Ga 51: -3.35 1.10 -0.97; O 149: 1.85 2.99 -1.27; O 143: -1.71 -2.91 1.77; In 13: 3.25 1.42 -1.61; Ga 68: 2.68 2.16 1.91", "about_this_form": ["A wider search in r²SCAN has since found a lower form at this site and charge.", "The film doesn't go back once this defect is undone, so its changes include a lasting rearrangement."], "O": "atom 178", "is": "the most changed O within 4 Å", "neighbours_(and_how_many_O_each_metal_has)": "In at 2.09 Å (6 O), In at 2.19 Å (6 O), In at 2.20 Å (6 O), In at 2.30 Å (5 O)", "from_the_defect_Å": 2.88, "in_the_perfect_film": "In at 2.07 Å (6 O), In at 2.09 Å (6 O), In at 2.13 Å (6 O)", "moved_from_there_Å": 0.43, "initial-state_shift_in_r²SCAN_eV": 0.37, "of_which_the_change_from_the_perfect_film_eV": 0.78, "absorption_in_the_perfect_film": {"cross-section_in_Mb_at_every_0.5_eV_from_528_eV": {"r²SCAN, whole hole": "0.00 0.00 0.00 0.00 0.01 0.03 0.10 0.24 0.48 0.74 0.85 0.87 0.79 0.73 0.69 0.68 0.69 0.67 0.65 0.63 0.64 0.63 0.63 0.58 0.53 0.51 0.49 0.47 0.42 0.35 0.31 0.30 0.32 0.34 0.40 0.47 0.50 0.43 0.38 0.36 0.37", "r²SCAN, half a hole": "0.00 0.00 0.00 0.01 0.03 0.08 0.16 0.29 0.47 0.66 0.82 0.90 0.88 0.82 0.76 0.79 0.83 0.81 0.76 0.77 0.78 0.79 0.76 0.71 0.68 0.66 0.63 0.59 0.50 0.40 0.37 0.38 0.39 0.41 0.47 0.55 0.53 0.46 0.42 0.42 0.44", "LAK, whole hole": "0.00 0.00 0.00 0.00 0.01 0.04 0.11 0.25 0.48 0.72 0.82 0.84 0.78 0.73 0.70 0.67 0.68 0.66 0.63 0.60 0.61 0.60 0.60 0.55 0.50 0.48 0.46 0.45 0.42 0.36 0.32 0.31 0.32 0.34 0.38 0.46 0.49 0.43 0.38 0.36 0.37"}, "peaks_in_eV_(and_Mb)": {"r²SCAN, whole hole": "533.3 (0.87), 545.9 (0.51)", "r²SCAN, half a hole": "533.5 (0.90), 536.0 (0.83), 538.5 (0.79), 545.7 (0.56)", "LAK, whole hole": "533.3 (0.84), 545.9 (0.49)"}, "edge_eV": {"r²SCAN, whole hole": 531.53, "r²SCAN, half a hole": 531.37, "LAK, whole hole": 531.51}, "mean_energy_eV": {"r²SCAN, whole hole": 538.57, "r²SCAN, half a hole": 538.68, "LAK, whole hole": 538.56}}, "absorption_with_the_defect": {"cross-section_in_Mb_at_every_0.5_eV_from_528_eV": {"r²SCAN, whole hole": "0.00 0.00 0.00 0.00 0.00 0.01 0.07 0.22 0.44 0.65 0.86 1.04 1.05 0.84 0.62 0.49 0.50 0.68 0.90 0.92 0.78 0.65 0.55 0.52 0.50 0.48 0.49 0.46 0.43 0.39 0.33 0.30 0.31 0.34 0.36 0.37 0.38 0.41 0.40 0.36 0.34", "r²SCAN, half a hole": "0.00 0.00 0.00 0.00 0.01 0.06 0.16 0.30 0.45 0.61 0.82 1.07 1.14 0.96 0.70 0.54 0.57 0.79 1.07 1.12 0.98 0.79 0.69 0.65 0.64 0.67 0.65 0.58 0.54 0.47 0.39 0.37 0.38 0.39 0.40 0.41 0.44 0.46 0.44 0.41 0.38", "LAK, whole hole": "0.00 0.00 0.00 0.00 0.00 0.02 0.07 0.24 0.44 0.64 0.82 0.99 1.02 0.83 0.63 0.50 0.49 0.65 0.87 0.87 0.74 0.63 0.52 0.48 0.48 0.46 0.46 0.45 0.42 0.40 0.35 0.31 0.31 0.34 0.35 0.36 0.38 0.40 0.40 0.35 0.33"}, "peaks_in_eV_(and_Mb)": {"r²SCAN, whole hole": "533.7 (1.08), 537.3 (0.94), 546.7 (0.41)", "r²SCAN, half a hole": "533.8 (1.15), 537.3 (1.13), 540.6 (0.68), 546.5 (0.46)", "LAK, whole hole": "533.8 (1.04), 537.2 (0.90), 546.7 (0.41)"}, "edge_eV": {"r²SCAN, whole hole": 531.56, "r²SCAN, half a hole": 531.32, "LAK, whole hole": 531.53}, "mean_energy_eV": {"r²SCAN, whole hole": 538.41, "r²SCAN, half a hole": 538.53, "LAK, whole hole": 538.43}}, "change_from_the_perfect_film_eV": {"edge": {"r²SCAN, whole hole": 0.04, "r²SCAN, half a hole": -0.05, "LAK, whole hole": 0.03}, "mean energy": {"r²SCAN, whole hole": -0.15, "r²SCAN, half a hole": -0.15, "LAK, whole hole": -0.13}}, "run_times": ["r²SCAN ground state, with core levels and field gradients, in VASP, 2 runs (179 to 180 atoms): 673 to 745 s each on 16 vCPUs (AMD EPYC).", "r²SCAN single point with a core hole, and its absorption at that density, in VASP, 2 runs (179 to 180 atoms): 2,472 to 3,161 s each on 16 vCPUs (AMD EPYC, Intel Xeon).", "r²SCAN single point with half a core hole, and its absorption at that density, in VASP, 2 runs (179 to 180 atoms): 3,351 to 3,367 s each on 16 vCPUs (AMD EPYC, Intel Xeon).", "LAK single point with a core hole, and its absorption at that density, in VASP, 2 runs (179 to 180 atoms): 2,641 to 3,545 s each on 16 vCPUs (AMD EPYC).", "LAK ground state, with core levels and field gradients, in VASP, 2 runs (179 to 180 atoms): 754 to 883 s each on 16 vCPUs (AMD EPYC)."]}